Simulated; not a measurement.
{"formula": "Cs2RbBiCl6", "space_group": "P2_1/c", "property": "band gap", "method": {"name": "HSE06, without phonons or spin–orbit coupling, but for the values that name the coupling", "program": "dft", "known_error": "In our tests on 56 compounds of Tl, Pb or Bi, HSE06 without spin–orbit coupling missed the measured gap by 0.5 eV on average, and was usually too wide."}, "notes": ["The change that spin–orbit coupling makes to the gap is from HSE06 made self-consistent with it.", "In our tests on 16 gaps under 4 eV, HSE06 with the coupling was 0.2 eV narrower than measured on average, and it can be 1 eV narrower in an ionic crystal.", "Coordinates of k are in the reciprocal axes of the conventional cell."], "caution": "The crystal's structure or ground state is in some doubt; see the notes after the results.", "values": {"band_gap_eV": 5.02, "gap_type": "indirect", "valence_top_at": "zone-boundary point k = (0, 0.5, 0.5)", "conduction_bottom_at": "zone-boundary point k = (0.5, 0, −1)", "least_direct_gap_eV": 5.06, "least_direct_gap_at": "zone-boundary point k = (0.5, 0, −1)", "band_gap_with_spin_orbit_eV": 3.89, "gap_type_with_spin_orbit": "indirect, but nearly direct", "least_direct_gap_with_spin_orbit_eV": 3.91}, "structure": {"cell": {"a": 7.621, "b": 8.342, "c": 13.735, "beta": 124.2}, "sites": [["Cs", "4e", 0.2802, 0.0752, 0.7519], ["Rb", "2a", 0, 0, 0], ["Bi", "2d", 0.5, 0, 0.5], ["Cl", "4e", 0.1834, 0.0229, 0.2689], ["Cl", "4e", 0.2431, 0.671, 0.0399], ["Cl", "4e", 0.3791, 0.219, 0.0459]], "relaxed_in": "r²SCAN+rVV10", "starting_structure": "a calculated one from the Alexandria database"}, "ground_state": {"method": "r²SCAN+rVV10", "program": "dft", "energy_above_hull_meV_per_atom": 21, "band_gap_eV": 4.47, "band_gap_with_spin_orbit_eV": 3.36, "magnetic_order": "none"}, "notes_on_the_results": {"notes": ["The remaining notes are on the crystal's structure and ground state.", "Learned potentials relaxed some other structures of this formula and put them higher, and DFT didn't calculate them, so one may still be lower."]}, "run_times": {"this_property": ["HSE06 single point with band energies (20 atoms, 8 k-points, bands at 6 k-points): 35 s on 32 vCPUs (Intel Xeon).", "HSE06 single point with band energies (20 atoms, 6 k-points, bands at 1 k-point): 21 s on 16 vCPUs (Intel Xeon).", "HSE06+SOC single point with band energies (20 atoms, 6 k-points, bands at 1 k-point): 70 s on 32 vCPUs (Intel Xeon).", "Together these used 62 vCPU-minutes."]}}